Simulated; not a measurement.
{"formula": "BaCaRh2Si2", "space_group": "P4mm", "property": "relaxed structure and formation energy", "method": {"name": "r²SCAN+rVV10", "program": "dft"}, "notes": ["A learned potential took the relaxation's first steps, and DFT finished it. No distortion of lower symmetry was looked for, except any that an order of spins or orbitals brings, so the crystal may be unstable against one.", "The hull is built from a list of measured and predicted phases of these elements, in the same method. Most of those were relaxed by a learned potential and then loosely by DFT, which in a few left the potential's cell as it was.", "In our tests the cohesive energies of 22 transition metals missed by 0.4 eV per atom on average, and a compound carries its elements' errors in proportion.", "The states at the Fermi level are averaged over about 0.1 eV.", "A label such as Si1 counts that element's sites, in the structure's order.", "The formation energy is relative to bcc Ba, fcc Ca, fcc Rh and diamond Si.", "Our list of phases has no other structure of this formula, so none was compared."], "caution": "Some of these results are doubtful; see the notes after them.", "structure": {"cell": {"a": 4.074, "c": 8.543}, "sites": [["Ba", "1a", 0, 0, 0], ["Ca", "1b", 0.5, 0.5, 0.3808], ["Rh", "2c", 0.5, 0, 0.656], ["Si", "1a", 0, 0, 0.51], ["Si", "1b", 0.5, 0.5, 0.7982]], "relaxed_in": "r²SCAN+rVV10", "before_relaxation": {"source": "a calculated one from the Open Quantum Materials Database", "space_group": "P4mm", "cell": {"a": 4.102, "c": 8.658}, "sites": [["Ba", "1a", 0, 0, 0], ["Ca", "1b", 0.5, 0.5, 0.3816], ["Rh", "2c", 0.5, 0, 0.6567], ["Si", "1a", 0, 0, 0.5115], ["Si", "1b", 0.5, 0.5, 0.7995]]}}, "values": {"formation_energy_eV_per_atom": -0.844, "energy_above_hull_meV_per_atom": 23, "cohesive_energy_eV_per_atom": 5.13, "band_gap_eV": 0.0, "states_at_fermi_level_per_eV_per_atom": 0.45, "unenhanced_sommerfeld_coefficient_mJ_per_K2_per_mol_of_atoms": 1.06, "density_g_per_cm3": 5.14, "volume_Å3_per_atom": 23.64, "magnetic_order": "ferromagnetic", "kind_of_order_is_decided_in_this_method": false, "net_moment_μB_per_formula_unit": 0.34, "dimensions_of_bonding": 3, "is_polar": true, "nearest_neighbours_Å": {"Rh–Si": 2.37, "Ca–Si": 3.09, "Ba–Si": 3.36}, "neighbours": {"Ba": "4 Si at 3.36 Å, 4 Rh at 3.58 Å, 4 Ba at 4.07 Å and 4 Ca at 4.35 Å [1 more Si at 4.19 Å]", "Ca": "4 Si at 3.09 Å, 4 Rh at 3.11 Å, 4 Ca at 4.07 Å and 4 Ba at 4.35 Å [1 more Si at 3.57 Å]", "Rh": "4 Si (2 at 2.37 and 2 at 2.39 Å), 4 Rh at 2.88 Å, 2 Ca at 3.11 Å and 2 Ba at 3.58 Å", "Si1": "4 Rh at 2.39 Å and 4 Ca at 3.09 Å", "Si2": "4 Rh at 2.37 Å and 4 Ba at 3.36 Å"}, "shortest_distances_of_other_pairs_Å": {"Si–Si": 3.79}, "lowest_mixture_of_other_formulas": [{"formula": "CaRh2Si2", "space_group": "I4/mmm", "share_of_atoms": 0.833, "formation_energy_eV_per_atom": -1.04, "structure_is_from": "the Materials Project"}, {"formula": "Ba", "share_of_atoms": 0.167}], "energy_above_that_mixture_meV_per_atom": 23}, "notes_on_the_results": {"notes": ["The magnetic order is undecided, since no order with opposed spins was tried. DFT often gives a metal weak moments that the real one lacks, so this one's may not be real."], "on_the_method": {"known_error": "On compounds with a large volume per atom in our tests, it missed measured formation enthalpies by 0.06 eV per atom and volumes by 1.7% on average. Its competing phases and elements may have used any of our builds. Put on one zero, their energies agreed within 0.13 meV per atom in nine of ten, but about one magnetic run in fifty ended in another state."}}, "run_times": {"relaxation_and_ground_state": ["The learned potential PET-MAD, first guess at the structure, which DFT may not use (6 atoms): 10 s on 4 vCPUs (AMD EPYC).", "r²SCAN+rVV10 single point, 5 runs (6 atoms): from 6 s (216 k-points, light settings) to 26 s (576 k-points, spin-polarised) on 4 vCPUs (AMD EPYC), summing to 67 s.", "r²SCAN+rVV10 relaxation (6 atoms, 294 k-points, spin-polarised, 6 steps): 17 s on 16 vCPUs (AMD EPYC).", "r²SCAN+rVV10 single point with band energies (6 atoms, 576 k-points, bands at 160 k-points, spin-polarised): 25 s on 16 vCPUs (AMD EPYC).", "Together these used 16 vCPU-minutes."]}}